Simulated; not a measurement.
{"formula": "MnPdCl6", "space_group": "P-31m", "property": "relaxed structure and formation energy", "method": {"name": "r²SCAN+U+rVV10 (U = 1.7 eV on Mn)", "program": "dft", "known_error": "On oxides and halides with a U in our tests, it missed measured formation enthalpies by 0.03 eV per atom and volumes by 2% on average. Its competing phases and elements may have used any of our builds. Put on one zero, their energies agreed within 0.13 meV per atom in nine of ten, but about one magnetic run in fifty ended in another state."}, "notes": ["A learned potential took the relaxation's first steps, and DFT finished it. No distortion of lower symmetry was looked for, except any that an order of spins or orbitals brings, so the crystal may be unstable against one.", "The hull is built from a list of measured and predicted phases of these elements, in the same method. Most of those were relaxed by a learned potential and then loosely by DFT, which in a few left the potential's cell as it was.", "The energies of the metals with a U, and of O₂, F₂ and Cl₂, each have a shift that is fitted to measured formation enthalpies.", "The formation energy is relative to Mn's fitted energy, fcc Pd (ferromagnetic in r²SCAN+rVV10, unlike the real metal; the moments lower that metal by about 10 meV per Pd atom) and Cl₂'s fitted energy.", "Its gap is called direct or indirect in the zone of the magnetic cell, which is twice as large as the crystal's primitive cell and folds its bands.", "In our tests on five chlorides and bromides, the gap in r²SCAN with a U was up to 1.5 eV too narrow.", "r²SCAN+U+rVV10 can choose the wrong magnetic order, or give one to a crystal that really has none."], "caution": "Some of these results are doubtful; see the notes after them.", "values": {"formation_energy_eV_per_atom": -0.897, "energy_above_hull_meV_per_atom": 53, "band_gap_eV": 0.95, "gap_is_direct": true, "least_direct_gap_eV": 0.95, "density_g_per_cm3": 3.16, "volume_Å3_per_atom": 24.57, "magnetic_order": "antiferromagnetic", "kind_of_order_is_decided_in_this_method": false, "net_moment_μB_per_formula_unit": 0.0, "dimensions_of_bonding": 1, "is_polar": false, "nearest_neighbours_Å": {"Pd–Cl": 2.34, "Mn–Cl": 2.52}, "neighbours": {"Mn": "6 Cl at 2.52 Å and 2 Pd at 3.08 Å [MnCl₆ octahedron, angles 80 to 100°]", "Pd": "6 Cl at 2.34 Å and 2 Mn at 3.08 Å [PdCl₆ octahedron]", "Cl": "1 Pd at 2.34 Å and 1 Mn at 2.52 Å (Pd–Cl–Mn 79°)"}, "lowest_mixture_of_other_formulas": [{"formula": "MnCl3", "space_group": "P-1", "share_of_atoms": 0.5, "formation_energy_eV_per_atom": -1.253, "structure_is_by_analogy": true}, {"formula": "PdCl3", "space_group": "C2/c", "share_of_atoms": 0.5, "formation_energy_eV_per_atom": -0.577, "structure_is_by_analogy": true}], "energy_above_that_mixture_meV_per_atom": 18}, "structure": {"cell": {"a": 6.071, "c": 6.159}, "sites": [["Mn", "1a", 0, 0, 0], ["Pd", "1b", 0, 0, 0.5], ["Cl", "6k", 0.3089, 0, 0.2732]], "relaxed_in": "r²SCAN+U+rVV10 (U = 1.7 eV on Mn)", "before_relaxation": {"source": "a calculated one from the Alexandria database", "space_group": "C2/m", "cell": {"a": 6.89, "b": 11.119, "c": 6.121, "beta": 93.81}, "sites": [["Mn", "2a", 0, 0, 0], ["Pd", "2c", 0, 0, 0.5], ["Cl", "4i", 0.2817, 0, 0.8297], ["Cl", "8j", 0.1271, 0.1452, 0.2688]]}}, "notes_on_the_results": {"notes": ["The lowest orders that were compared lie within 1 meV per magnetic atom of each other, so in this method the crystal would order only below about 10 K, if at all, unless other pairs of spins couple more strongly.", "The crystal's relaxation moved far from the starting structure.", "The crystal's relaxation began in space group C2/m with 8 atoms in the primitive cell, and ended within 0.03 Å of the higher symmetry of space group P-31m.", "Through its 6 Cl, Mn shares faces with 2 Pd. Through its 6 Cl, Pd shares faces with 2 Mn.", "The strongest bonds, judged by their lengths, form chains, and the shortest contact between those is Cl–Cl at 3.63 Å.", "The crystal lies 53 meV per atom above another structure of this formula, one from our own calculations in space group P-31c. That structure has a formation energy of −0.950 eV per atom and 23.4 Å³ per atom, and is listed with 16 atoms in its primitive cell. On its own mesh of k-points, that structure's gap is 1.0 eV in r²SCAN+U+rVV10 (a full calculation may find another magnetic order, and a gap that differs by about 1 eV).", "The magnetic order is undecided, since the lowest states are too close to rank with confidence.", "The gap depends on the order: in r²SCAN+U+rVV10 and on the same k-points, another state, with a net moment of 5.0 μB per formula unit, has a gap that is 0.26 eV narrower.", "Occupations of the d shells' natural orbitals, out of 1 for each spin, with U = 1.7 eV on Mn: Mn, majority 1.00 × 3, 0.99 × 2 and minority 0.11 × 2, 0.03, 0.02 × 2."]}, "run_times": {"relaxation_and_ground_state": ["The learned potential PET-OMat, first guess at the structure, which DFT may not use (8 atoms): 8 s on 4 vCPUs (AMD EPYC).", "r²SCAN+U+rVV10 single point, 7 runs (8 atoms, spin-polarised): from 9 s (4×4×4 k-mesh, light settings) to 32 s (60 k-points, light settings) on 4 vCPUs (Intel Xeon), summing to 2.4 min.", "r²SCAN+U+rVV10 single point, 7 runs (spin-polarised): from 13 s (16 atoms, 30 k-points, light settings) to 20 s (16 atoms, 40 k-points, light settings) on 16 vCPUs (Intel Xeon), summing to 1.9 min.", "r²SCAN+U+rVV10 search for the lowest filling of the orbitals (8 atoms, 12 k-points, spin-polarised, light settings): 26 s on 4 vCPUs (Intel Xeon).", "r²SCAN+U+rVV10 relaxation, 7 runs (spin-polarised): from 15 s (8 atoms, 192 k-points, 2 steps) to 48 s (16 atoms, 60 k-points, 7 steps) on 16 vCPUs (Intel Xeon), summing to 3.5 min.", "r²SCAN+U+rVV10 single point with band energies, 2 runs (16 atoms, 96 k-points, spin-polarised): 35 s (bands at 79 k-points) and 48 s (bands at 119 k-points) on 16 vCPUs (Intel Xeon).", "Together these used 2.0 vCPU-hours."]}}